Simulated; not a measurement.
{"formula": "C9H10O4", "space_group": "P2_1", "property": "spin–orbit splittings at the band edges", "method": {"name": "r²SCAN with spin–orbit coupling", "program": "dft", "known_error": "In our tests on 11 semiconductors with no atom heavier than tellurium, r²SCAN's split-off energies were typically 5% under the measured ones (in Carrier and Wei, arXiv:cond-mat/0403409), while its gaps are usually too narrow, and its spin splittings have had only one test against measurement (Sakano et al., arXiv:1205.3005)."}, "notes": ["The bands, and so the gap, were made self-consistent with spin–orbit coupling, with no atom moved.", "Coordinates of k are in the reciprocal axes of the conventional cell.", "The remaining notes are on the crystal's structure and ground state.", "In a crystal of molecules, the gap in r²SCAN+rVV10 was typically 35 to 45% narrower than by G₀W₀ in our tests."], "structure": {"cell": {"a": 6.094, "b": 11.279, "c": 6.634, "beta": 114.58}, "sites": [["C", "2a", 0.0132, 0, 0.4033], ["C", "2a", 0.0379, 0.067, 0.7565], ["C", "2a", 0.079, 0.5019, 0.4363], ["C", "2a", 0.2241, 0.0608, 0.4386], ["C", "2a", 0.2477, 0.1297, 0.7913], ["C", "2a", 0.3428, 0.1245, 0.6335], ["C", "2a", 0.328, 0.8094, 0.0496], ["C", "2a", 0.3307, 0.7597, 0.6901], ["C", "2a", 0.402, 0.7158, 0.9253], ["H", "2a", 0.0312, 0.5697, 0.1172], ["H", "2a", 0.0469, 0.8561, 0.097], ["H", "2a", 0.1358, 0.7711, 0.6065], ["H", "2a", 0.2412, 0.4524, 0.4623], ["H", "2a", 0.2584, 0.4089, 0.8104], ["H", "2a", 0.2947, 0.0578, 0.3134], ["H", "2a", 0.308, 0.6332, 0.9263], ["H", "2a", 0.3854, 0.6941, 0.6002], ["H", "2a", 0.4191, 0.8441, 0.6915], ["H", "2a", 0.5076, 0.1706, 0.6579], ["O", "2a", 0.0966, 0.4379, 0.7909], ["O", "2a", 0.1034, 0.7951, 0.0197], ["O", "2a", 0.3455, 0.1961, 0.9817], ["O", "2a", 0.4598, 0.8894, 0.1584]], "relaxed_in": "r²SCAN+rVV10", "starting_structure": "a measured one from the Crystallography Open Database"}, "values": {"r²SCAN_gap_without_the_coupling_eV": 3.88, "r²SCAN_gap_with_the_coupling_eV": 3.88, "valence_top_at": "near k = (0.04, 0, 0.42)", "conduction_bottom_at": "near k = (0.5, 0, −0.04)", "valence_spin_splitting_meV": 0, "valence_spin_splitting_coefficient_α_eV_Å": "under 0.05", "conduction_spin_splitting_meV": 0, "conduction_spin_splitting_coefficient_α_eV_Å": "under 0.05"}, "ground_state": {"method": "r²SCAN+rVV10", "program": "dft", "energy_above_hull_meV_per_atom": 196, "magnetic_order": "none"}, "notes_on_the_results": {"notes": ["Without the coupling, neither edge is a threefold level that lies clear of the other bands, so no split-off energy is given.", "Spins at the valence edge: the band's two branches lie within 1 meV of each other. Near the zone-boundary point k = (0, 0, 0.5) they have no splitting that is linear in k, or one with a coefficient under 0.05 eV Å.", "Spins at the conduction edge: the band's two branches lie within 1 meV of each other. Near the zone-boundary point k = (0.5, 0, 0) they have no splitting that is linear in k, or one with a coefficient under 0.05 eV Å.", "The remaining notes are on the crystal's structure and ground state.", "Its volume ends 8% smaller than in the measured structure from which it began. The calculation leaves out thermal and zero-point expansion."]}, "run_times": {"this_property": ["r²SCAN single point (46 atoms, 24 k-points): 36 s on 4 vCPUs (Intel Xeon).", "r²SCAN single point (46 atoms, 96 k-points): 24 s on 16 vCPUs (Intel Xeon).", "r²SCAN single point with band energies, 3 runs (46 atoms, 24 k-points): from 19 s (bands at 10 k-points) to 26 s (bands at 31 k-points) on 16 vCPUs (Intel Xeon), summing to 70 s.", "r²SCAN+SOC single point with band energies (46 atoms, 24 k-points, with a search for the band edges over many further k-points): 2.8 min on 16 vCPUs (Intel Xeon).", "Together these used 72 vCPU-minutes."]}}